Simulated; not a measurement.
{"material": "amorphous Zn₆₂W₂₀Ga₁₈ oxide", "nominal_atomic_percent": {"Ga": 7.23, "O": 59.84, "W": 8.03, "Zn": 24.9}, "how_its_cells_were_made": "The learned potential PET-MAD-S 1.6 cooled 6 melts of about 100 atoms (starting temperature 2300 to 4200 K) at 51 to 93 K/ps, with its pressure corrected to DFT's, to 45% of their starting temperature, and then to 300 K in a few ps. VASP, in r²SCAN+rVV10 without spin, then relaxed each glass's atoms and volume at 0 K. Springs kept the hot anions from pairing. So fast a quench leaves more disorder than a real glass has, and the composition may really crystallise or unmix.", "cell": "Number 6 of 6. One cell's values scatter about the glass's.", "atoms_in_the_cell": {"Ga": 8, "O": 61, "W": 8, "Zn": 25}, "structure": {"method": "A learned potential's quench, last relaxed in r²SCAN+rVV10 by our DFT code.", "cubic_cell_side_angstrom": 10.905, "positions_angstrom": {"Ga": [[3.9, 6.2, 7.49], [4.93, 8.31, 8.99], [1.75, 10.23, 4.27], [0.82, 4.41, 3.12], [2.02, 8.2, 6.34], [10.09, 1.95, 1.42], [7.13, 1.13, 2.04], [1.05, 10.24, 1.24]], "O": [[8.23, 6.67, 8.7], [7.46, 9.5, 7.89], [10.74, 0.86, 8.18], [3.63, 7.21, 5.91], [0.63, 8.68, 5.21], [8.08, 1.25, 3.61], [3.4, 0.69, 8.77], [9.49, 2.53, 5.96], [10.38, 7.62, 1.37], [3.36, 7.21, 8.9], [0.46, 0.65, 4.58], [3.72, 6.18, 3.09], [9.15, 3.27, 8.96], [4.34, 9.23, 10.53], [7.36, 1.62, 7.45], [9.32, 8.99, 3.34], [1.49, 9.25, 2.71], [0.8, 5.03, 1.29], [4.36, 3.21, 4.69], [4.59, 3.12, 8.38], [5.04, 0.73, 6.29], [2.36, 7.31, 0.86], [6.3, 9.57, 4.91], [2.55, 1.39, 6.36], [8.94, 5.33, 0.38], [5.64, 6.53, 8.02], [3.07, 0.63, 3.71], [3.82, 3.24, 0.35], [3.08, 9.69, 5.49], [6.6, 8.16, 9.96], [3.17, 4.73, 6.67], [7.23, 10.27, 1.56], [0.3, 6.51, 9.77], [1.3, 6.55, 7.01], [0.38, 2.45, 0.13], [9.02, 9.17, 10.46], [9.01, 10.51, 5.81], [2.32, 3.31, 2.76], [5.08, 6.51, 0.6], [7.31, 4.34, 6.89], [6.45, 4.24, 10.22], [8.39, 7.27, 5.62], [5.84, 5.79, 4.99], [1.15, 3.78, 8.2], [4.72, 9.43, 7.53], [5.94, 4.34, 2.42], [10.09, 4.93, 6.68], [8.33, 4.69, 4.03], [5.34, 1.41, 2.49], [2.51, 0.53, 0.99], [10.47, 3.03, 2.88], [5.85, 1.43, 10.39], [2.01, 9.57, 7.68], [0.2, 6.0, 3.84], [10.07, 8.66, 8.01], [1.22, 3.87, 5.16], [10.35, 0.13, 1.67], [4.49, 8.91, 2.28], [1.21, 9.54, 10.41], [8.3, 2.19, 1.0], [7.09, 7.02, 2.77]], "W": [[0.98, 4.78, 6.76], [3.48, 10.87, 7.13], [8.46, 8.47, 8.92], [5.14, 2.97, 10.05], [8.39, 3.02, 7.32], [6.77, 5.45, 3.51], [3.92, 7.28, 1.68], [10.56, 6.11, 0.47]], "Zn": [[3.98, 10.82, 2.17], [3.01, 10.52, 10.24], [0.15, 7.9, 3.34], [3.87, 5.22, 4.82], [0.37, 10.07, 8.73], [6.47, 6.19, 9.93], [2.09, 2.49, 0.98], [1.84, 7.73, 9.88], [7.24, 6.33, 6.9], [6.04, 9.46, 0.44], [7.09, 10.72, 6.35], [9.53, 10.86, 3.91], [8.27, 3.63, 10.69], [1.94, 2.1, 4.42], [4.31, 3.21, 2.65], [7.61, 8.53, 4.09], [0.15, 2.4, 9.17], [9.0, 9.45, 1.46], [9.0, 2.83, 4.08], [10.52, 0.76, 6.34], [9.73, 8.74, 6.04], [4.86, 8.62, 5.53], [4.86, 1.2, 4.44], [3.98, 2.88, 6.57], [9.63, 5.93, 5.03]]}}, "density": {"method": "The volume that VASP's r²SCAN+rVV10 gave after the learned potential's quench.", "known_error": "It was 4% from the measured density (root mean square) in 45 oxide glasses and dense films.", "g_per_cm3": 5.94}, "thermal_conductivity": {"method": "Calculated by the harmonic theory of Allen and Feldman, in r²SCAN+rVV10 without spin, by our plane-wave PAW DFT code. That relaxed the cell's atoms again at its volume, to 0.003 eV/Å, and found its force constants by perturbation theory, at 500 eV and Γ. They were interpolated to 4×4×4 wavevectors, with the long-ranged forces of the Born charges. A mode's diffusivity sums its couplings to the others by the heat flux, and we gave that sum's delta function a Gaussian's standard deviation of 0.94 meV, which is four spacings of the lower half of the modes. The modes have Bose–Einstein statistics, and the structure is frozen at every temperature. Anharmonicity, the long free paths of sound waves, any electrons' heat and a film's interfaces are left out.", "known_error": "It usually reads low, and it failed its check on films. For about 55 bulk oxide glasses at room temperature, it gave a median 0.8 of the measured value, and 0.65 to 1.1 for eight in ten. About a quarter of those were measured as diffusivities, which we multiplied by our own heat capacities. For 19 oxide and nitride films the median was 0.8 too, but that range was 0.5 to 1.6, and it predicted the changes between one laboratory's films no better than assuming none. In–Zn and In–Ga–Zn oxides read 0.45 to 0.75, and no oxide of Hf or Zr could be checked. Other temperatures are nearly unchecked, and the cold values can be much lower still, as Si₃N₄'s was at 100 K.", "at_300_k_w_per_m_k": 0.625, "along_x_y_and_z_at_300_k_w_per_m_k": [0.624, 0.624, 0.627], "by_temperature_w_per_m_k": {"100 K": 0.383, "150 K": 0.486, "200 K": 0.551, "250 K": 0.594, "300 K": 0.625, "400 K": 0.663, "500 K": 0.685, "600 K": 0.698}}, "dielectric_response": {"method": "Perturbation theory in r²SCAN+rVV10 by our DFT code, on a shifted 2×2×2 mesh, with the ions' part from the harmonic modes at Γ. One soft mode can dominate that part in a cell.", "known_error": "These weren't themselves checked against measurements. In 356 oxide cells both constants were a median 2% above those of a method in VASP, whose static constant erred by about 25% against measured oxides. That one was 1.6 to 1.8 times too high for five of nine films with much La or Zr, and only 0.4 to 0.6 of the four highest measured constants, those of Nb₂O₅, SrTa₂O₆, LaLuO₃ and a bismuth borate.", "electronic_dielectric_constant": 3.79, "static_dielectric_constant": 11.6, "mean_born_charges_e": {"Ga": 2.97, "O": -1.9, "W": 4.6, "Zn": 2.22}}, "run_times": ["r²SCAN+rVV10 relaxation, perturbation theory with a field and Allen–Feldman sums in our DFT code (102 atoms): 586 s on 16 vCPUs (AMD EPYC)."]}